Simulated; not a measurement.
{"film": "amorphous In–Ga–Zn oxide (In:Ga:Zn = 1:4:1)", "defect": "one added H", "series": "Added H atoms in amorphous In–Ga–Zn oxide (In:Ga:Zn = 1:4:1), from site to site", "method": "Plane-wave PAW DFT in our DFT code, at the one k-point (¼, ¼, ¼) and at the film's own fixed lattice. r²SCAN found the structures, with the middle of a smooth cutoff at 330 eV in the searches and then at 540 eV. HSE06, DD-PBE0 and HISS are single points at those structures, at 510 eV. DD-PBE0 has 1/ε∞ = 0.294 of exact exchange, by the film's calculated ε∞, and HISS is a double range-separated hybrid. An even number of electrons was relaxed without spin, and then tested for a lower magnetic state in r²SCAN, but in the hybrids only at saddles with a narrow gap. \"HSE06, relaxed\" is no single point, but has each structure converged again in HSE06. At each charge DFT relaxed starting structures about the site, and for a full shell that stayed there a learned potential proposed more. The lowest form at the site was taken, which needn't be the lowest in the cell. Where hops were searched, it then settled, step by step, into any lower minimum that it reaches with its electrons kept, either over less than 0.2 eV or, if that minimum is no hop away, by a way no higher than its lowest hop. Values are for the settled form unless they say otherwise. H was searched throughout one sphere, of radius 3.5 Å about an O, so its forms lie at different places. At +1 it's a hydroxyl. At −1 it was searched as H⁻ on metal, and separately as a hydroxyl beside two electrons that metals trap within 4.2 Å of the H, and a level takes the lower of those in each method unless it says otherwise. That second search mostly began by drawing two metals together as the O between them made way. It had no learned potential, hops or settling, so how fast its form arises is unknown, and charge 0 wasn't started from it. A hop moves an O or H by over 1.5 Å to another site, or changes what an H is bonded to. It keeps any trapped electrons at every minimum and saddle on its way, and in r²SCAN has a barrier back of at least 0.15 eV. Its barrier is r²SCAN's highest saddle over the start, with no zero-point energy or correction for images. Where it has several, those within 0.1 eV of that one were tested too, and some lower ones, as where its prefactor is large. Its rate adds the waiting time over any of them that lengthens the wait by a quarter or more in some method. An untested one may still be the slowest. A rate is along that one way, and counts no time in any minimum but the start. A hop's end may fall further. A single hop may be undone, so these aren't the activation energies of diffusion. Climbing-image nudged elastic bands (NEBs) ran towards the likeliest neighbouring minima. A saddle was sought at each hump, and any that converged was relaxed down both sides, until saddles, or NEBs with no hump, joined the two ends, or a few rounds had run. The lowest hops found are given, with each sort of end in turn. Rates are from harmonic transition-state theory with quantum modes and no thermal expansion, times Skodje and Truhlar's tunnelling factor for a parabolic barrier. A prefactor is one saddle's rate divided by exp(−barrier/kT), so it includes the zero-point energy, which the barrier leaves out. Every method's rate has r²SCAN's prefactor, in which any other mode within 15 cm⁻¹ of zero counts as 15. The modes are the whole cell's, at the lower cutoff. Structures and charges are r²SCAN's. In, Ga and Zn count as bonded to O within 2.65, 2.35 and 2.5 Å, and to H within 2.45, 2.2 and 2.25. A bond to O is broken or made if it passes that by 0.15 Å on both sides. Coordinates are in Å from the O, the vacant site, the H or the middle of two H.", "film's_making": "The film is modelled by 8 cubic, periodic and stoichiometric cells of 174 atoms, with no surface and no hydrogen of their own. A learned potential cooled each from a melt, at 10 K/ps from 1,900 to 700 K, at no pressure. r²SCAN relaxed the cells to zero pressure, though a cube keeps a shear stress of about 1 GPa, and aged them: it put a vacancy (neutral, and +2) or a proton at each O, or a hydride beside each metal atom, relaxed, undid that and relaxed again, and kept any form that was over 0.04 eV lower with no O–O or metal–metal bond. A wider search can still find lower ones. A sputtered or ALD film isn't made so, and its structure may differ.", "known_errors": "At 34 sites r²SCAN's search was repeated with twice the effort and another seed. Of their 50 lowest barriers, 37 stayed within 0.05 eV. The rest moved by a median of 24%, and three several-fold, mostly as the defect began in another form. At the full cutoff and with opposite finite differences, 12 hops' r²SCAN prefactors moved by 0.08 of a decade (root mean square; 20%), but the harmonic approximation itself wasn't tested. Converged again in cells eight times as large, in r²SCAN at the lower cutoff, 61 barriers moved by 0.10 eV (root mean square; 12% of their mean), and most where the defect rearranges the film widely. Nine more had saddles whose filled level lay over r²SCAN's conduction edge or within 0.3 eV of it, and at least four of those ionised. Even with their electrons kept at the defect, the nine fell by 25% on average (17% in HSE06 at those structures), and two by over 75%. At the same structures, 31 r²SCAN barriers differed in VASP by 0.05 eV (root mean square; 6%). Against the RPA at the same structures, 36 barriers of defects with H were on average 12% lower in r²SCAN, and 7 to 8% in HSE06 and DD-PBE0, while HISS's scattered by 12%. For 24 of bare vacancies, the root mean square difference was 5% in HSE06 and DD-PBE0, 10% in r²SCAN and 14% in HISS. ", "lab_check": "We found no measurement of single hops in a film, or of H⁻'s, so only H⁺'s long-range diffusion was tested. For H⁺ in crystalline In₂O₃, HSE06's diffusivity at 450 °C was 6 times the measured one, within our bar of 30 times, but its activation energy was 44% (0.21 eV) too high, which misses our bar of 25%. In amorphous InGaZnO₄, HSE06's diffusivity (a geometric mean of eight cells) was off from four measured ones by a factor of 12 (from the logarithms' root mean square), within the bar of 30, being about 12 times too low at 100 °C and 19 times too high at 400. Its activation energy was 54% (0.44 eV) over the slope through those four, which misses the bar of 25%, and the other methods' were 46 to 68% over. The search was widened after the first comparison, in which HSE06 had a factor of 14 and 61%. The four are from one study, by way of a later paper's figure, of films rich in H whose ratio we took to be 1:1:1, and don't lie on one line: deuterium's slope up to 200 °C is 0.89 eV, and H's from 300 °C is 1.29. In crystalline ZnO, where we set no bar as measured slopes disagree, HSE06's diffusivity at 300 °C was about 85 times two measured ones, which traps may lower. Models of films' anneals and transistors' drift that were built on like calculations have missed their tests against measurements.", "cell": {"atoms": "In12 Ga48 Zn12 O102", "side_Å": 13.08, "film's_density_g/cm³": 5.53}, "site": "cell 6, site 136, an O that was chosen at random, apart from its cell's others", "charges": [{"charge": "+1", "start": {"hydrogen_is": "a hydroxyl", "hydrogen": [{"nearest_O_Å": 0.974, "next_O_Å": 2.26, "between_those_O_Å": 3.2, "nearest_O's_metals": "Ga at 1.93 Å (4 O), In at 2.21 Å (5 O)", "Bader_charge_e": 0.6}]}, "search": "18 relaxations at neighbouring places, 41 NEBs and 47 saddles", "hops": [{"hop": "the proton moves to another O", "saddles_on_the_way": 2, "at_the_highest": "a rearrangement on the way", "H_moves_Å": [2.58], "film's_change": {"furthest_move": "O by 1.18 Å", "move_over_0.5_Å": "4 O, 1 Ga and 1 Zn", "bonds_broken": "1 In–O, 1 Ga–O and 2 Zn–O", "bonds_made": "3 Ga–O and 1 Zn–O"}, "saddle": {"its_unstable_mode_moves_most": "Ga", "hydrogen": [{"nearest_O_Å": 0.971, "next_O_Å": 2.42, "between_those_O_Å": 3.35, "nearest_O's_metals": "Ga at 1.93 Å (4 O), In at 2.22 Å (5 O)", "Bader_charge_e": 0.59}], "moving_O's_metals": "Ga at 1.82 Å (4 O), Ga at 1.87 Å (5 O)", "atoms_within_3.5_Å_of_the_moving_O_xyz": "O 0.00 0.00 0.00; Ga 0.50 -1.43 -1.01; Ga 1.24 1.36 0.30; Ga -1.52 1.23 -1.48; O 0.08 2.30 -1.12; O 1.67 -0.68 -2.25; O -1.07 -2.09 -1.74; O 2.42 0.27 1.89; Zn -2.55 -1.78 -0.41; O 0.92 2.44 1.80; O -2.60 1.86 -0.08; O 1.35 -2.94 -0.30; O -0.85 0.59 -3.08; O -2.97 -0.82 1.24; O -2.92 -0.28 -1.77; Ga -2.93 1.01 1.51; Zn 0.99 1.18 -3.09", "imaginary_wavenumber_cm⁻¹": 102}, "end": {"hydrogen_is": "a hydroxyl", "hydrogen": [{"nearest_O_Å": 0.97, "next_O_Å": 2.35, "between_those_O_Å": 2.63, "nearest_O's_metals": "Ga at 1.89 Å (4 O), In at 2.35 Å (6 O), Zn at 2.38 Å (5 O)", "Bader_charge_e": 0.6}]}, "end_over_the_start_eV": {"r²SCAN": -0.65, "HSE06": -0.76, "DD-PBE0": -0.79, "HISS": -0.81, "HSE06, relaxed": -0.77}, "barrier_eV": {"r²SCAN": 0.3, "HSE06": 0.32, "DD-PBE0": 0.34, "HISS": 0.42, "HSE06, relaxed": 0.32}, "barrier's_range_across_methods": {"eV": 0.12, "percent_of_their_mean": 34}, "zero-point_change_eV": -0.01, "rates": {"100 °C": {"prefactor_THz": 4.9, "log10_of_the_rate_per_second": {"r²SCAN": 8.6, "HSE06": 8.3, "DD-PBE0": 8.1, "HISS": 7.0, "HSE06, relaxed": 8.3}, "range_in_decades": 1.6, "H's_rate_over_D's": 1.0}, "250 °C": {"prefactor_THz": 4.7, "log10_of_the_rate_per_second": {"r²SCAN": 9.8, "HSE06": 9.6, "DD-PBE0": 9.4, "HISS": 8.6, "HSE06, relaxed": 9.6}, "range_in_decades": 1.1, "H's_rate_over_D's": 1.0}, "400 °C": {"prefactor_THz": 4.6, "log10_of_the_rate_per_second": {"r²SCAN": 10.4, "HSE06": 10.3, "DD-PBE0": 10.1, "HISS": 9.5, "HSE06, relaxed": 10.2}, "range_in_decades": 0.9, "H's_rate_over_D's": 1.0}}}, {"hop": "the proton moves to another O", "saddles_on_the_way": 3, "H_moves_Å": [3.85], "film's_change": {"furthest_move": "Ga by 1.31 Å", "move_over_0.5_Å": "1 Ga, 5 O and 1 Zn", "bonds_broken": "1 In–O, 2 Ga–O and 2 Zn–O", "bonds_made": "3 Ga–O and 1 Zn–O"}, "saddle": {"its_unstable_mode_moves_most": "H", "hydrogen": [{"nearest_O_Å": 1.145, "next_O_Å": 1.34, "between_those_O_Å": 2.46, "nearest_O's_metals": "Ga at 1.93 Å (5 O), Ga at 1.97 Å (5 O), Zn at 2.05 Å (5 O)", "Bader_charge_e": 0.63}], "atoms_within_3.5_Å_of_the_moving_H_xyz": "H 0.00 0.00 0.00; O 0.01 -0.92 0.68; O 0.30 0.93 -0.91; Zn 2.01 -0.47 0.72; Ga -0.56 0.17 -2.37; Ga -0.40 -0.68 2.55; O -2.40 1.17 0.98; Ga -0.85 -2.67 0.42; O 1.09 0.57 2.64; O 2.48 -1.28 -1.07; O -2.20 0.99 -1.96; Ga -2.32 2.15 -0.53; In 0.89 2.99 -0.80; O -2.04 -1.97 1.88; O -2.01 -2.67 -1.00", "imaginary_wavenumber_cm⁻¹": 628}, "end": {"hydrogen_is": "a hydroxyl", "hydrogen": [{"nearest_O_Å": 1.01, "next_O_Å": 1.74, "between_those_O_Å": 2.72, "nearest_O's_metals": "Ga at 1.92 Å (4 O), Ga at 2.03 Å (5 O), Zn at 2.15 Å (5 O)", "Bader_charge_e": 0.64}]}, "end_over_the_start_eV": {"r²SCAN": 0.09, "HSE06": -0.03, "DD-PBE0": -0.05, "HISS": -0.05, "HSE06, relaxed": -0.02}, "barrier_eV": {"r²SCAN": 0.46, "HSE06": 0.4, "DD-PBE0": 0.41, "HISS": 0.51, "HSE06, relaxed": 0.4}, "barrier's_range_across_methods": {"eV": 0.11, "percent_of_their_mean": 25}, "zero-point_change_eV": -0.1, "other_saddles_that_slow_it": [{"over_r²SCAN's_highest_eV": {"r²SCAN": -0.16, "HSE06": -0.07, "DD-PBE0": -0.07, "HISS": -0.09}, "imaginary_wavenumber_cm⁻¹": 102, "zero-point_change_eV": -0.01, "prefactor_THz": {"100 °C": 4.9, "250 °C": 4.7, "400 °C": 4.6}}], "rates": {"100 °C": {"prefactor_THz": 32.0, "log10_of_the_rate_per_second": {"r²SCAN": 7.2, "HSE06": 7.9, "DD-PBE0": 7.7, "HISS": 6.5, "HSE06, relaxed": 7.8}, "range_in_decades": 1.4, "H's_rate_over_D's": 3.8}, "250 °C": {"prefactor_THz": 11.0, "log10_of_the_rate_per_second": {"r²SCAN": 8.5, "HSE06": 9.1, "DD-PBE0": 8.9, "HISS": 8.0, "HSE06, relaxed": 9.0}, "range_in_decades": 1.0, "H's_rate_over_D's": 2.6}, "400 °C": {"prefactor_THz": 5.9, "log10_of_the_rate_per_second": {"r²SCAN": 9.3, "HSE06": 9.7, "DD-PBE0": 9.5, "HISS": 8.9, "HSE06, relaxed": 9.6}, "range_in_decades": 0.8, "H's_rate_over_D's": 2.1}}, "notes": ["Its rates, and H's over D's (in r²SCAN), count the other saddle given too, while the barrier and the prefactor beside them are those of r²SCAN's highest alone. A height over it is from single points at both saddles, as the search left them, with spin tested only at a narrow gap. Relaxed HSE06 takes HSE06's."]}, {"hop": "the proton moves to another O", "saddles_on_the_way": 2, "H_moves_Å": [2.17], "film's_change": {"furthest_move": "O by 0.95 Å", "move_over_0.5_Å": "4 O, 2 Ga and 1 Zn", "bonds_broken": "2 Ga–O and 1 Zn–O", "bonds_made": "1 In–O, 2 Ga–O and 1 Zn–O"}, "saddle": {"its_unstable_mode_moves_most": "H", "hydrogen": [{"nearest_O_Å": 1.179, "next_O_Å": 1.24, "between_those_O_Å": 2.4, "nearest_O's_metals": "Ga at 1.88 Å (4 O), In at 2.10 Å (5 O)", "Bader_charge_e": 0.62}], "atoms_within_3.5_Å_of_the_moving_H_xyz": "H 0.00 0.00 0.00; O 0.15 0.07 1.17; O -0.44 -0.16 -1.15; Ga -1.05 -1.37 1.21; In 0.29 1.51 -1.98; In 0.44 2.07 1.73; O 0.69 2.72 -0.30; Ga -0.99 -1.72 -2.05; O -1.06 -2.65 -0.12; O -2.66 -0.34 1.24; O 0.96 -2.24 -2.30; O 1.85 -2.30 1.69; O 2.44 0.32 -2.37", "imaginary_wavenumber_cm⁻¹": 599}, "end": {"hydrogen_is": "a hydroxyl", "hydrogen": [{"nearest_O_Å": 0.976, "next_O_Å": 2.06, "between_those_O_Å": 2.62, "nearest_O's_metals": "Ga at 1.99 Å (6 O), In at 2.14 Å (5 O)", "Bader_charge_e": 0.61}]}, "end_over_the_start_eV": {"r²SCAN": 0.03, "HSE06": 0.1, "DD-PBE0": 0.13, "HISS": 0.21, "HSE06, relaxed": 0.1}, "barrier_eV": {"r²SCAN": 0.5, "HSE06": 0.54, "DD-PBE0": 0.59, "HISS": 0.72, "HSE06, relaxed": 0.53}, "barrier's_range_across_methods": {"eV": 0.22, "percent_of_their_mean": 38}, "zero-point_change_eV": -0.15, "rates": {"100 °C": {"prefactor_THz": 2700.0, "log10_of_the_rate_per_second": {"r²SCAN": 8.6, "HSE06": 8.1, "DD-PBE0": 7.4, "HISS": 5.7, "HSE06, relaxed": 8.3}, "range_in_decades": 3.0, "H's_rate_over_D's": 4.0}, "250 °C": {"prefactor_THz": 760.0, "log10_of_the_rate_per_second": {"r²SCAN": 10.0, "HSE06": 9.7, "DD-PBE0": 9.2, "HISS": 7.9, "HSE06, relaxed": 9.8}, "range_in_decades": 2.1, "H's_rate_over_D's": 2.8}, "400 °C": {"prefactor_THz": 400.0, "log10_of_the_rate_per_second": {"r²SCAN": 10.8, "HSE06": 10.5, "DD-PBE0": 10.2, "HISS": 9.2, "HSE06, relaxed": 10.6}, "range_in_decades": 1.6, "H's_rate_over_D's": 2.2}}}]}, {"charge": "−1", "start": {"hydrogen_is": "H on metal", "hydrogen": [{"nearest_O_Å": 2.439, "its_metals": "Zn at 1.67 Å (4 O), In at 1.82 Å (5 O)", "Bader_charge_e": -0.44}]}, "search": "61 relaxations at neighbouring places, 23 NEBs and 30 saddles", "ionising": "It can give electrons to the conduction band, as it becomes a hydroxyl. In r²SCAN the lowest such way found has its top 1.12 eV over the start. That is only an upper bound, and has no rate, since the band lies well over its true edge at this k-point.", "hops": [{"hop": "H moves among the metals", "saddles_on_the_way": 3, "at_the_highest": "a rearrangement on the way", "H_moves_Å": [2.24], "film's_change": {"furthest_move": "Zn by 1.60 Å", "move_over_0.5_Å": "2 Zn, 5 Ga and 7 O", "bonds_broken": "2 In–O, 4 Ga–O and 1 Zn–O", "bonds_made": "7 Ga–O and 1 Zn–O"}, "saddle": {"its_unstable_mode_moves_most": "H", "hydrogen": [{"nearest_O_Å": 2.403, "its_metals": "In at 1.78 Å (5 O)", "Bader_charge_e": -0.43}], "atoms_within_3.5_Å_of_the_moving_H_xyz": "H 0.00 0.00 0.00; In -1.32 1.20 -0.07; Zn 2.00 0.81 -0.78; O 2.22 -0.71 0.59; Zn -1.20 -2.11 0.32; O 1.56 -0.76 -1.93; O -2.40 -0.87 -0.48; Ga 1.71 -2.01 -0.61; O 0.11 2.75 0.50; O -1.26 1.38 2.19; O 0.29 -3.07 -0.22; O -1.27 1.91 -2.09; Ga 0.34 2.28 2.25; O 1.82 1.33 2.64", "imaginary_wavenumber_cm⁻¹": 123}, "end": {"hydrogen_is": "H on metal", "hydrogen": [{"nearest_O_Å": 2.616, "its_metals": "Zn at 1.66 Å (3 O), In at 1.93 Å (5 O)", "Bader_charge_e": -0.46}]}, "end_over_the_start_eV": {"r²SCAN": 0.08, "HSE06": 0.15, "DD-PBE0": 0.19, "HISS": 0.34, "HSE06, relaxed": 0.14}, "barrier_eV": {"r²SCAN": 0.65, "HSE06": 0.66, "DD-PBE0": 0.69, "HISS": 0.83, "HSE06, relaxed": 0.66}, "barrier's_range_across_methods": {"eV": 0.18, "percent_of_their_mean": 25}, "zero-point_change_eV": -0.05, "other_saddles_that_slow_it": [{"over_r²SCAN's_highest_eV": {"r²SCAN": -0.03, "HSE06": -0.01, "DD-PBE0": -0.01, "HISS": -0.05}, "imaginary_wavenumber_cm⁻¹": 52, "zero-point_change_eV": -0.03, "prefactor_THz": {"100 °C": 12.0, "250 °C": 10.0, "400 °C": 9.6}}, {"over_r²SCAN's_highest_eV": {"r²SCAN": -0.1, "HSE06": -0.09, "DD-PBE0": -0.09, "HISS": -0.1}, "imaginary_wavenumber_cm⁻¹": 26, "zero-point_change_eV": -0.03, "prefactor_THz": {"100 °C": 11.0, "250 °C": 8.9, "400 °C": 7.9}}], "rates": {"100 °C": {"prefactor_THz": 36.0, "log10_of_the_rate_per_second": {"r²SCAN": 4.4, "HSE06": 4.1, "DD-PBE0": 3.7, "HISS": 2.1, "HSE06, relaxed": 4.1}, "range_in_decades": 2.3, "H's_rate_over_D's": 1.2}, "250 °C": {"prefactor_THz": 27.0, "log10_of_the_rate_per_second": {"r²SCAN": 6.7, "HSE06": 6.5, "DD-PBE0": 6.3, "HISS": 5.1, "HSE06, relaxed": 6.5}, "range_in_decades": 1.6, "H's_rate_over_D's": 1.1}, "400 °C": {"prefactor_THz": 23.0, "log10_of_the_rate_per_second": {"r²SCAN": 8.0, "HSE06": 7.8, "DD-PBE0": 7.7, "HISS": 6.7, "HSE06, relaxed": 7.8}, "range_in_decades": 1.3, "H's_rate_over_D's": 1.1}}, "notes": ["Its rates, and H's over D's (in r²SCAN), count the other saddles given too, while the barrier and the prefactor beside them are those of r²SCAN's highest alone. A height over it is from single points at both saddles, as the search left them, with spin tested only at a narrow gap. Relaxed HSE06 takes HSE06's."]}, {"hop": "from H on metal to a hydroxyl", "saddles_on_the_way": 5, "H_moves_Å": [2.89], "film's_change": {"furthest_move": "O by 1.82 Å", "move_over_0.5_Å": "10 O, 2 Zn, 7 Ga and 1 In", "bonds_broken": "3 In–O, 7 Ga–O and 2 Zn–O", "bonds_made": "1 In–O, 7 Ga–O and 3 Zn–O"}, "saddle": {"its_unstable_mode_moves_most": "H", "hydrogen": [{"nearest_O_Å": 1.346, "next_O_Å": 2.73, "between_those_O_Å": 2.92, "nearest_O's_metals": "Ga at 1.90 Å (4 O), Ga at 1.96 Å (4 O), Zn at 2.04 Å (4 O)", "its_metals": "In at 2.09 Å (5 O)", "Bader_charge_e": 0.09}], "atoms_within_3.5_Å_of_the_moving_H_xyz": "H 0.00 0.00 0.00; O 1.10 -0.65 -0.43; In -1.54 0.97 1.03; Ga 1.03 -2.07 0.82; Zn 2.35 0.95 -0.32; O 0.56 -1.21 2.38; O -1.65 1.95 -0.96; O -2.53 -0.97 1.11; Ga 1.70 -1.04 -2.26; O 1.60 2.70 -0.57; O -0.31 2.70 1.68; Zn -1.30 -2.08 2.23; O -0.39 -3.20 0.84", "imaginary_wavenumber_cm⁻¹": 1420}, "end": {"hydrogen_is": "a hydroxyl", "hydrogen": [{"nearest_O_Å": 0.987, "next_O_Å": 1.85, "between_those_O_Å": 2.8, "nearest_O's_metals": "Ga at 1.86 Å (4 O), Zn at 1.97 Å (4 O)", "Bader_charge_e": 0.63}], "trapped_electrons": {"of_the_highest_filled_level": "In with 3 O has 38% (and gains 1.00 e)"}}, "end_over_the_start_eV": {"r²SCAN": -0.84, "HSE06": -0.8, "DD-PBE0": -0.7, "HISS": -0.43, "HSE06, relaxed": -0.81}, "barrier_eV": {"r²SCAN": 1.49, "HSE06": 1.76, "DD-PBE0": 1.96, "HISS": 2.39}, "barrier's_range_across_methods": {"eV": 0.9, "percent_of_their_mean": 47}, "zero-point_change_eV": -0.19, "rates": {"100 °C": {"prefactor_THz": 130000.0, "log10_of_the_rate_per_second": {"DD-PBE0": -9.4}, "H's_rate_over_D's": 7.7}, "250 °C": {"prefactor_THz": 14000.0, "log10_of_the_rate_per_second": {"DD-PBE0": -2.8}, "H's_rate_over_D's": 2.8}, "400 °C": {"prefactor_THz": 6300.0, "log10_of_the_rate_per_second": {"DD-PBE0": 1.1}, "H's_rate_over_D's": 2.1}}, "notes": ["At the saddle, in r²SCAN, HSE06 and HISS, the highest filled level lies over the conduction edge or within 0.3 eV of it, so in a larger cell the band may take its electrons.", "At the saddle, relaxing in HSE06 led to another structure, with a move of 0.7 Å, so that has no value.", "Its prefactor is unusually large, as the modes are much softer at the saddle. The harmonic rate may be too high, or another of its saddles may limit it."]}]}], "note_on_the_runs": "A run of rough relaxations has up to four, with the time of all and the steps of the longest.", "run_times": ["rough r²SCAN relaxations of a search, in our DFT code, 23 runs (175 atoms): 132 to 2,021 s each on 4 vCPUs (AMD EPYC, Intel Xeon).", "rough r²SCAN bands, with their saddles and descents, in our DFT code, 61 runs (175 atoms): 156 to 7,762 s each on 4 vCPUs (AMD EPYC, Intel Xeon).", "rough r²SCAN bands, with their saddles and descents, in our DFT code, 2 runs (175 atoms): 456 to 712 s each on 8 vCPUs (AMD EPYC, Intel Xeon).", "r²SCAN saddle search and single point, in our DFT code, 6 runs (175 atoms): 379 to 724 s each on 8 vCPUs (AMD EPYC, Intel Xeon).", "single points in HSE06, DD-PBE0, HISS, with the search for lower states, in our DFT code, 6 runs (175 atoms): 40 to 163 s each on one H100.", "HSE06 saddle search and single point, in our DFT code, 5 runs (175 atoms): 1,056 to 4,095 s each on 16 vCPUs (Intel Xeon 6975P-C, Intel Xeon Platinum 8488C).", "r²SCAN relaxation and single point, in our DFT code, 5 runs (175 atoms): 155 to 370 s each on 8 vCPUs (AMD EPYC, Intel Xeon).", "single points in HSE06, DD-PBE0, HISS, with the search for lower states, in our DFT code, 4 runs (175 atoms): 1,192 to 2,469 s each on 16 vCPUs (Intel Xeon 6975P-C, Intel Xeon Platinum 8259CL).", "HSE06 relaxation and single point, in our DFT code, 3 runs (175 atoms): 608 to 1,321 s each on 16 vCPUs (AMD EPYC, Intel Xeon 6975P-C, Intel Xeon Platinum 8259CL).", "the whole cell's rough r²SCAN force constants, by finite differences, in our DFT code, 10 runs (175 atoms): 190 to 241 s each on one H100.", "rough r²SCAN bands, with their saddles and descents, in our DFT code (175 atoms): 39 s on one H100.", "HSE06 relaxation and single point, in our DFT code, 2 runs (175 atoms): 24 to 27 s each on one H100.", "single points in r²SCAN, HSE06, DD-PBE0, HISS, with the search for lower states, in our DFT code, 6 runs (175 atoms): 43 to 63 s each on one H100."]}